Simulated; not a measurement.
{"formula": "TmCu2Si2", "space_group": "I4/mmm", "property": "optical response and colour of a metal", "method": {"name": "r²SCAN", "program": "our DFT code", "known_error": "In our tests on 21 metals, its reflectance near 633 nm missed the measured one by 4 percentage points in the median, but by 19 to 28 in copper, TiN and AuAl₂, and in an earlier test by 38 in VN."}, "notes": ["The spectrum is that of independent particles, without local fields or spin–orbit coupling. The free electrons' damping isn't calculated, but taken as 0.1 eV. The transitions between bands are smeared by 0.1 eV, and their lifetimes, which would smooth peaks and dips, are left out.", "A reflectance is a flat surface's at normal incidence, and the colour is that of its mirror reflection in daylight. They and ε are means over polarisations. The film is free-standing and has that mean ε, and the sunlight is AM1.5G. The sphere is far smaller than the wavelength, and a value for a range is a mean over photon energy. The dip is the lowest clear local minimum from 390 to 750 nm, and its place is only rough.", "r²SCAN puts the filled d bands of Cu too high, so any transitions from them begin too low, in a true metal by some tenths of an eV. The 4f electrons of Tm are held in the core, so every transition from or to them is missing.", "The lowest plasmon is taken as the first energy at which ε₁ rises through zero with an ε₂ under 2, or under 5 if that zero is sharp. The strongest peak of energy loss can lie far higher. Over 8 eV ε₁ often grazes zero, so the plasmon can be many eV wide, and another zero could have counted. Its energy hasn't been tested against measurement.", "The remaining notes are on the crystal's structure and ground state.", "Tm is calculated as trivalent, with its 4f electrons held in the core, so their moment and levels are left out. Its PAW file is pslibrary's, regenerated with an added f projector that was set by agreement with VASP."], "values": {"unscreened_plasma_energy_of_free_electrons_eV": 4.95, "least_unscreened_plasma_energy_over_polarisations_eV": 4.76, "polarisation_of_plasmon_and_onset": "none, as they are those of the mean ε", "lowest_plasmon_eV": 17.11, "interband_onset_eV": null, "reflectance_percent": {"450 nm": 47, "550 nm": 47, "633 nm": 53, "650 nm": 53}, "permittivity_at_633_nm": {"ε1": 0.38, "ε2": 20}, "dip_in_reflectance": {"wavelength_nm": 510, "reflectance_percent": 43}, "interband_ε2": {"0.5 eV": 29, "0.75 eV": 27, "1 eV": 20, "1.25 eV": 17, "1.5 eV": 20, "2 eV": 19, "3 eV": 16, "5 eV": 9.9}, "colour_CIELAB": {"L*": 75, "a*": 6, "b*": 2, "C*": 7}, "sunlight_absorbed_by_an_opaque_piece_percent": 46, "daylight_through_a_10_nm_film_percent": 29, "width_of_hyperbolic_range_eV": 0.0, "absorption_of_a_small_sphere_in_water_um2_per_um3": {"400 to 700 nm": 15, "700 to 1350 nm": 6.3}, "mean_interband_ε2_from_800_to_2500_nm": 22}, "structure": {"cell": {"a": 3.915, "c": 9.911}, "sites": [["Tm", "2a", 0, 0, 0], ["Cu", "4d", 0, 0.5, 0.25], ["Si", "4e", 0, 0, 0.383]], "relaxed_in": "r²SCAN", "starting_structure": "a calculated one from the Materials Project"}, "ground_state": {"method": "r²SCAN", "program": "our DFT code", "energy_above_hull_meV_per_atom": 0, "magnetic_order_without_4f_moments": "none"}, "notes_on_the_results": {"notes": ["The free electrons' plasma energy is 4.95 eV (5.0 across c and 4.8 along c). The mean ε₁ first rises through zero at 1.20 eV, but with an ε₂ of 18 that is too damped to count as a plasmon. The lowest zero that is sharp, or has little loss, is the plasmon at 17.11 eV.", "Up to 8 eV, the mean ε₂ of the transitions between bands has local peaks of 30 at 0.6 eV, 21 at 1.7 eV and 16 at 2.8 eV. It is already over 1 at 0.3 eV, the lowest energy that is looked at, so no onset is given. A clear window, in which it stays under 1 just above the plasmon, is looked for only where the plasmon lies under 5 eV.", "At 633 nm, by axis, ε is 0.77 + 19i across c and −0.39 + 22i along c. Depending on the polarisation, it reflects 52% across c and 55% along c, a contrast of 3 points.", "Between 0.5 and 5 eV, a small sphere of it in water absorbs with its most prominent peak at 1.24 eV, where its cross-section for each volume is 7.6 μm² per μm³ and ε is −3.2 + 11i for the polarisation that absorbs most. By 5 eV that cross-section has risen further, to 53. The sphere's plasmon needs ε₁ near −3.5 and a small ε₂.", "From 3.01 eV to 3.69 eV, ε₁ is negative for one polarisation and positive for another, and that is the widest of several such stretches. But to count as hyperbolic it has to be larger in size than ε₂ in both, and no such range is 0.05 eV wide. Within that stretch it comes nearest at 3.33 eV, where ε is 1.2 + 13i across c and −1.2 + 13i along c."]}, "run_times": {"this_property": ["Our DFT code, r²SCAN single point with independent-particle optics (5 atoms, 864 k-points, 29 empty bands): 3.2 min on 4 vCPUs (AMD EPYC)."]}}